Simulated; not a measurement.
{"formula": "SrIr4SnP2", "space_group": "P4/mmm", "property": "band gap", "method": {"name": "HSE06, without phonons or spin–orbit coupling, but for the values that name the coupling", "program": "dft", "known_error": "In our tests HSE06 closed several narrow gaps, of up to 0.3 eV, and an optical one of 0.75 eV. A zero can also be false where the real crystal has a lower symmetry."}, "structure": {"cell": {"a": 4.065, "c": 8.952}, "sites": [["Sr", "1a", 0, 0, 0], ["Ir", "4i", 0, 0.5, 0.2992], ["Sn", "1b", 0, 0, 0.5], ["P", "2h", 0.5, 0.5, 0.1837]], "relaxed_in": "r²SCAN", "starting_structure": "a calculated one from the Alexandria database"}, "values": {"band_gap_eV": 0.0, "band_gap_with_spin_orbit_eV": 0.0}, "ground_state": {"method": "r²SCAN", "program": "dft", "energy_above_hull_meV_per_atom": 60, "band_gap_eV": 0.0, "band_gap_with_spin_orbit_eV": 0.0, "magnetic_order": "none"}, "notes_on_the_results": {"notes": ["When HSE06 is made self-consistent with spin–orbit coupling, there is still no gap."]}, "run_times": {"this_property": ["HSE06 single point with band energies (8 atoms, 147 k-points, bands at 5 k-points): 26 s on 16 vCPUs (Intel Xeon).", "r²SCAN+SOC single point with band energies (8 atoms, 192 k-points, with a search for the band edges over many further k-points): 5 s on 16 vCPUs (AMD EPYC).", "HSE06+SOC single point with band energies (8 atoms, 147 k-points, bands at 3 k-points): 2.0 min on 32 vCPUs (Intel Xeon).", "Together these used 74 vCPU-minutes."]}}